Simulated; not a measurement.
{"formula": "C8H5N4NaO4", "space_group": "P-1", "property": "refractive index and optical absorption", "method": {"name": "r²SCAN+rVV10 by independent particles, moved to HSE06's gap, without excitons, local fields, phonons or spin–orbit coupling", "program": "dft", "known_error": "In our tests on 54 crystals with direct gaps over 1.2 eV, it missed the refractive index measured below the gap by 3% on average, while Abbe numbers were about a quarter too high, and absorption near the edge was often only half the measured."}, "notes": ["Local fields would lower the index and the absorption most for light polarised perpendicular to its layers. In our tests on four layered semiconductors, that index less the one within the layers was 0.2 to 0.6 too high, so a large birefringence may be half the real one, and a small one many times too small or of the wrong sign.", "The onsets share the error of HSE06's gap. In our tests on 150 semiconductors to which it gave 1 to 4 eV, HSE06 missed the measured gap by 0.3 eV on average, and was up to about 1 eV too narrow in ionic ones.", "Coordinates of k are in the reciprocal axes of the conventional cell.", "The remaining notes are on the crystal's structure and ground state.", "The gap in r²SCAN+rVV10 is typically 20 to 30% too narrow, by our tests."], "caution": "The crystal's structure or ground state is in some doubt; see the notes after the results.", "values": {"refractive_index_at_long_wavelengths": 1.85, "electronic_permittivity": 3.44, "refractive_index_at_589_nm": 2.12, "refractive_index_at_589_nm_by_polarisation": {"at 34° from a": 1.56, "at 52° from b": 1.96, "at 41° from b": 2.69}, "birefringence_at_long_wavelengths": 0.643, "birefringence_at_589_nm": 1.124, "abbe_number": null, "onset_of_direct_absorption_at_1_per_μm_eV": 2.45, "onset_above_band_gap_eV": 0.01, "onset_of_direct_absorption_at_10_per_μm_eV": 2.45, "direct_absorption_at_589_nm_per_μm": 0, "efficiency_of_an_ideal_solar_cell_0.5_μm_thick_by_direct_absorption_percent": 11.1}, "structure": {"cell": {"a": 3.554, "b": 10.098, "c": 14.516, "alpha": 71.74, "beta": 96.14, "gamma": 88.71}, "sites": [["Na", "1a", 0, 0, 0], ["Na", "1b", 0, 0, 0.5], ["C", "2i", 0.0672, 0.273, 0.2834], ["C", "2i", -0.0442, 0.4638, 0.7737], ["C", "2i", 0.1323, 0.4042, 0.2196], ["C", "2i", 0.1358, 0.6412, 0.1329], ["C", "2i", 0.1075, 0.4224, 0.7021], ["C", "2i", 0.2844, 0.4224, 0.1283], ["C", "2i", 0.1929, 0.2808, 0.7129], ["C", "2i", 0.2019, 0.5213, 0.6161], ["O", "2i", 0.0825, 0.7672, 0.1076], ["O", "2i", 0.394, 0.3337, 0.0935], ["O", "2i", 0.5123, 0.1198, 0.5456], ["O", "2i", 0.5295, 0.0511, 0.0966], ["N", "2i", 0.0029, 0.1646, 0.3346], ["N", "2i", 0.2861, 0.5655, 0.0806], ["N", "2i", 0.2796, 0.1668, 0.7192], ["N", "2i", 0.2878, 0.6025, 0.5468], ["H", "2i", 0.3849, 0.6086, 0.014], ["H", "2i", 0.4871, 0.1398, 0.1078], ["H", "2i", 0.5005, 0.105, 0.6144], ["H", "2i", 0.5463, 0.2192, 0.5182], ["H", "2i", 0.5793, 0.9834, 0.1618]], "relaxed_in": "r²SCAN+rVV10", "starting_structure": "a calculated one from the Materials Cloud three-dimensional crystals database, as copied in the data set Massive Atomic Diversity"}, "ground_state": {"method": "r²SCAN+rVV10", "program": "dft", "energy_above_hull_meV_per_atom": 246, "magnetic_order": "none"}, "notes_on_the_results": {"notes": ["Every transition is moved up by 0.64 eV, which makes the least direct gap 2.45 eV, as in HSE06. That is also its band gap, to within 0.02 eV.", "The transition across r²SCAN+rVV10's least direct gap, at a point near k = (−0.02, 0.42, 0.67), is weak: its Kane energy 2|p|²/m is 0.39 eV, as a mean over polarisations. The first transition at that point whose mean Kane energy is 1 eV or more lies 2.08 eV higher. But absorption is strong just above that gap, so the transition across the least direct gap doesn't describe the edge.", "Some polarisation reaches 1 per μm at 2.45 eV, and each has done so by 3.96 eV. But they don't all reach it at once until 4.34 eV.", "Up to 9 eV, the mean ε₂, smoothed by 0.1 eV, has 6 peaks, of which the lowest in energy and the most prominent are 4.1 at 2.6 eV, 2.2 at 4.7 eV, 2.7 at 5.4 eV and 2.6 at 6.1 eV.", "The mean index rises by 0.3388 from 656 to 486 nm, for an Abbe number of 3.3, which doesn't count, since the crystal absorbs at or near those wavelengths.", "Sunlight (AM1.5G) offers 7.1 mA/cm² above the band gap of 2.43 eV, of which a film 500 nm thick on a mirror, with no reflection at its front, absorbs 5.7. With only the radiative loss of a perfect absorber with that gap, a film's efficiency would be 11.1%.", "The remaining notes are on the crystal's structure and ground state.", "The crystal's relaxation moved far from the starting structure."]}, "run_times": {"this_property": ["HSE06 single point with band energies (44 atoms, 24 k-points, bands at 7 k-points): 31 s on 32 vCPUs (AMD EPYC).", "r²SCAN+rVV10 single point with independent-particle optics (44 atoms, 42 k-points, 204 bands, k·p interpolation between the k-points): 39 s on 16 vCPUs (AMD EPYC).", "r²SCAN+rVV10 single point with independent-particle optics (44 atoms, 42 k-points, 1 k-point for the optics, 59 empty bands): 33 s on 16 vCPUs (AMD EPYC).", "Together these used 36 vCPU-minutes."]}}